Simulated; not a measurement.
{"formula": "SiAs4Te7", "space_group": "P-3m1", "property": "effective masses", "method": {"name": "r²SCAN+rVV10 without spin–orbit coupling or phonons, as the bare bands' conductivity masses, averaged over each edge's carriers at 300 K", "program": "The DFT code and BoltzTraP2 26.3.1"}, "notes": ["A carrier's mass is the harmonic mean over directions.", "The distance to the next band is the least at one k-point, among the states within 0.1 eV of the edge.", "Spin–orbit coupling on its heavy atoms can change the masses markedly.", "Coordinates of k are in the reciprocal axes of the conventional cell.", "The remaining notes are on the crystal's structure and ground state.", "With spin–orbit coupling a gap in r²SCAN+rVV10 is usually too narrow, so it needn't be nearer the real one than the gap without."], "caution": "Some of these results are doubtful; see the notes after them.", "structure": {"cell": {"a": 4.054, "c": 23.081}, "sites": [["Si", "1a", 0, 0, 0], ["As", "2d", "1/3", "2/3", 0.1527], ["As", "2d", "1/3", "2/3", 0.4203], ["Te", "1b", 0, 0, 0.5], ["Te", "2c", 0, 0, 0.2212], ["Te", "2d", "1/3", "2/3", 0.6486], ["Te", "2d", "1/3", "2/3", 0.9291]], "relaxed_in": "r²SCAN+rVV10", "starting_structure": "a calculated one from the Alexandria database"}, "values": {"electron_mass_mₑ": 0.12, "electron_masses_by_direction_mₑ": {"in the ab plane": 0.091, "along c": 0.28}, "electron_density_of_states_mass_mₑ": 0.87, "effective_density_of_conduction_states_at_300_K_per_cm3": 2e+19, "conduction_bottom_at": "near k = (0.1, 0.1, 0.5)", "distance_to_the_next_conduction_band_eV": 0.0, "hole_mass_mₑ": 0.23, "hole_masses_by_direction_mₑ": {"in the ab plane": 0.24, "along c": 0.21}, "hole_density_of_states_mass_mₑ": 1.5, "effective_density_of_valence_states_at_300_K_per_cm3": 4.4e+19, "valence_top_at": "near k = (0, 0.13, 0.33)", "distance_to_the_next_valence_band_eV": 0.36}, "ground_state": {"method": "r²SCAN+rVV10", "program": "dft", "energy_above_hull_meV_per_atom": 73, "magnetic_order": "none"}, "notes_on_the_results": {"notes": ["The conduction band comes within 0.02 eV of its bottom at a point near k = (0.07, 0, 0.31) too.", "Spin–orbit coupling may invert these bands, which would make these masses false.", "The interpolation failed our checks on a uniform k-mesh of 200 points, so these masses are from one of 450, with any finer points near the band edges.", "The remaining notes are on the crystal's structure and ground state.", "In r²SCAN+rVV10, a gap as narrow as this crystal's is often half the real one, or less."], "on_the_method": {"known_error": "Spin–orbit coupling takes much of this crystal's gap, so these masses can be far off, which our tests don't cover."}}, "run_times": {"this_property": ["r²SCAN+rVV10 single point with band energies, 12 runs (12 atoms, 144 k-points): from 10 s (bands at 54 k-points) to 54 s (bands at 727 k-points) on 16 vCPUs (AMD EPYC), summing to 6.0 min.", "r²SCAN+rVV10 single point with band energies, 2 runs (12 atoms, 144 k-points, bands at 2 k-points): 9 to 13 s each on 4 vCPUs (AMD EPYC).", "BoltzTraP2, band interpolation and Boltzmann transport (12 atoms, 7 bands, 677 irreducible k-points): 24 s on 4 vCPUs (AMD EPYC).", "BoltzTraP2, band interpolation and Boltzmann transport (12 atoms, 7 bands, 1,830 irreducible k-points): 82 s on 32 vCPUs (Intel Xeon).", "Together these used 2.4 vCPU-hours."]}}